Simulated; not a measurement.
{"formula": "BaSiH6", "space_group": "R-3m", "property": "lattice thermal conductivity", "of": {"temperature_K": 300}, "method": {"name": "harmonic phonons by finite displacements in r²SCAN", "program": "Our DFT code for the forces and phonopy 4.13 for the interpolation, with our own scripts for the force constants and sums", "known_error": "In our tests of r²SCAN, 11 of 136 crystals with a measured structure had an imaginary mode, and in 7 crystals whose lowest mode was at 20i to 73i cm⁻¹, VASP's lay within 9 cm⁻¹ of it."}, "notes": ["The remaining notes are on the crystal's structure and ground state.", "The gap in r²SCAN is typically 20 to 30% too narrow, by our tests."], "caution": "Some of these results are doubtful; see the notes after them.", "values": {"conductivity_W_per_m_K": null}, "structure": {"cell": {"a": 6.861, "c": 6.567}, "sites": [["Ba", "3a", 0, 0, 0], ["Si", "3b", 0, 0, 0.5], ["H", "18h", 0.1074, 0.8926, 0.6451]], "relaxed_in": "r²SCAN", "starting_structure": "a calculated one from the Alexandria database"}, "ground_state": {"method": "r²SCAN", "program": "our DFT code", "energy_above_hull_meV_per_atom": 18, "magnetic_order": "none"}, "notes_on_the_results": {"notes": ["No conductivity was calculated, since the Boltzmann equation needs every phonon to be real.", "There are imaginary modes at 2 of the 13 wavevectors that were calculated. The lowest calculated mode is 192i cm⁻¹ at Γ. It has 100% of its kinetic energy on H, and moves the atoms mostly perpendicular to c. H moves furthest. So the crystal would distort at 0 K, unless zero-point motion prevents it. Heat can make such a structure stable, which harmonic phonons can't show.", "The remaining notes are on the crystal's structure and ground state.", "The crystal lies 18 meV per atom above another structure of this formula, one from our own calculations in space group C2/c."]}, "run_times": {"this_property": ["Our DFT code, r²SCAN single point, 28 runs: from 6 s (8 atoms, 192 k-points) to 24 s (16 atoms, 96 k-points) on 4 vCPUs, summing to 7.7 min.", "Our DFT code, r²SCAN single point, 65 runs (32 atoms, 48 k-points): 4 to 32 s each on 16 vCPUs, summing to 12 min.", "Our DFT code, r²SCAN DFPT permittivity and Born charges with their ground state (8 atoms, 5×5×5 k-mesh, further k-points of its own for the field's response): 16 s on 4 vCPUs (Intel Xeon).", "phonopy, phonon spectrum and thermal properties from given force constants (8 atoms): 3 s on 4 vCPUs (AMD EPYC).", "phonopy, phonon density of states from given force constants (8 atoms): 2 s on 4 vCPUs (AMD EPYC).", "Together these used 3.8 vCPU-hours."]}}